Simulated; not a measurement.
{"formula": "Li2AgSn2", "space_group": "I4_1/amd", "property": "phonon-limited electrical resistivity", "method": {"name": "Harmonic phonons and their coupling to the electrons by linear response in PBEsol, with spin–orbit coupling, and then the Boltzmann equation, whose result our own script scales to the converged plasma energy", "program": "dft", "known_error": "In our tests on 16 heavy metals it gave 0.6 to 1.3 times the measured resistivities, and typically 0.85 times."}, "notes": ["The mesh of phonons stands for a supercell 14 Å wide. The electrons' smearing of 0.4 eV, with which the phonons were calculated, can hide a weak charge-density wave. For the sums over the Fermi surface, the phonons and their coupling were interpolated onto a much denser mesh.", "The resistivity that is given without an axis is the inverse of the conductivity's mean over directions, the mean free path is a mean too, and the plasma energy a root mean square.", "In our tests on 19 superconductors, which were without spin–orbit coupling, λ in PBEsol missed the value inferred from experiment by a factor of 1.4 on average.", "It's in PBEsol since we don't run r²SCAN's linear response with spin–orbit coupling."], "caution": "Some of these results are doubtful; see the notes after them.", "structure": {"origin_choice": 2, "cell": {"a": 4.57, "c": 20.14}, "sites": [["Li", "8e", 0, 0.25, 0.0502], ["Ag", "4a", 0, 0.75, 0.125], ["Sn", "8e", 0, 0.25, 0.2035]], "relaxed_in": "r²SCAN", "starting_structure": "a calculated one from the Materials Project"}, "values": {"resistivity_300K_microohm_cm": 17, "resistivity_by_axis_300K_microohm_cm": {"a": 15, "c": 23}, "resistivity_rise_300K_percent_per_K": 0.36, "resistivity_77K_microohm_cm": 3.0, "resistivity_of_8nm_wire_along_best_of_three_axes_300K_microohm_cm": 39, "current_weighted_mean_free_path_300K_nm": 14, "drude_lifetime_300K_fs": 15, "electronic_thermal_conductivity_by_wiedemann_franz_300K_W_per_m_K": 43, "plasma_energy_eV": 4.3, "plasma_energy_by_axis_eV": {"a": 4.6, "c": 3.8}, "root_mean_square_fermi_speed_1e6_m_per_s": 0.78, "states_of_both_spins_at_fermi_level_per_eV_per_atom": 0.25, "electron_phonon_coupling_lambda": 0.31, "transport_electron_phonon_coupling": 0.29, "phonon_energy_below_which_half_of_the_transport_coupling_lies_meV": 15, "phonon_energy_below_which_half_of_the_resistivity_at_77K_lies_meV": 8.0}, "ground_state": {"method": "r²SCAN", "program": "dft", "energy_above_hull_meV_per_atom": 0, "magnetic_order": "none"}, "notes_on_the_results": {"notes": ["The values aren't for the structure given, but for the one to which it relaxes again in PBEsol without spin–orbit coupling, where its volume is 2.5% smaller.", "In μΩ cm, the resistivity is 1207 times the transport coupling, λ_tr, over the square of the plasma energy in eV, times 0.96 for how fully 300 K excites the phonons, and times 0.97 for the rest: the current favours the states that scatter least, and the bands change within kT of the Fermi level. The rise with temperature and the value at 77 K are by Ziman's formula, which at 77 K lay 10 to 80% above the full Boltzmann equation in our tests.", "The wire is a square one along a, the best of three directions at right angles, whose walls scatter every electron diffusely. Wires in other directions may differ: in our two tests on cubic metals, they gave up to 7% more in NiAl, and about twice as much in ReO₃.", "The mean free path isn't scaled to the converged plasma energy, and its convergence with the mesh for the Fermi surface wasn't checked. With an eighth of the points on the mesh for the Fermi surface, the resistivity comes out within 1%, and the wire's differs by under 1%. The full mesh's density of states is within 3% of the converged one. The phonons' own mesh wasn't refined. The phonons were calculated directly at none of the wavevectors that would double the primitive cell, so an instability there could be missed."]}, "run_times": {"this_property": ["PBEsol single point, 2 runs (10 atoms): 5 s (75 k-points) and 12 s (512 k-points) on 4 vCPUs (AMD EPYC).", "PBEsol relaxation (10 atoms, 243 k-points, 5 steps): 11 s on 4 vCPUs (AMD EPYC).", "PBEsol+SOC DFPT electron–phonon coupling with its ground state, Boltzmann resistivity and Eliashberg equations (10 atoms, 72 k-points, 9-point q-mesh, 1,944-point fine k- and q-mesh): 64 min on 60 vCPUs (Intel Xeon).", "Together these used 64 vCPU-hours."]}}